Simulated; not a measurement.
{"formula": "HfZn2Ga", "space_group": "P4/mmm", "property": "orbital make-up of the electronic states", "method": {"name": "r²SCAN, with Löwdin's projections of the states", "program": "our DFT code", "known_error": "In our tests on 61 crystals, our DFT code and VASP agreed within 0.05 eV on a centre and 1 point on a share nine times in ten, but another choice of orbitals often changes a share by 10 to 60% of itself, and typically moves a centre by 0.1 eV, or by 0.3 for an early metal's d and 0.7 for a metal's p."}, "notes": ["Our DFT code projects the states on free atoms' orbitals, made orthogonal by Löwdin's method, and our own script averages over energy, so counts and shares are approximate.", "A shell's centre is the mean energy of the middle 80% of its filled states, over all its element's atoms, and its marks are the means around their 10% and 90% points. Its count includes its share of the bonds, so a formally empty shell has one too.", "In our tests against measurement (in arXiv:1505.05245 and arXiv:2007.11150), r²SCAN put the d states of Zn and Cd 1.6 to 3.2 eV too high.", "Energies are from the Fermi level, and states are counted down to −17 eV. A shell may have gaps between its marks, so its centre is a mean and needn't be a level. Weight in a distant band can pull a mark far out, and the centre too.", "Densities of states are of both spins, and are converged to about 5%, except beside narrow peaks and in dips. Those at the Fermi level are averaged over about 0.1 eV, so beside a steep edge they take in its tail.", "The rest of the states lies in shells that aren't named, such as most elements' outer s, or in no orbital, as between the atoms. Most metals' empty p shells aren't projected on, so their neighbours' counts and shares take in part of that weight.", "These states are calculated without spin–orbit coupling, which would split Hf 5d."], "structure": {"cell": {"a": 3.957, "c": 4.084}, "sites": [["Hf", "1a", 0, 0, 0], ["Zn", "2e", 0, 0.5, 0.5], ["Ga", "1c", 0.5, 0.5, 0]], "relaxed_in": "r²SCAN", "starting_structure": "a calculated one from the Materials Project"}, "values": {"filled_shells": {"Hf 5d": {"electrons_per_atom": 3.8, "centre_eV": -2.23, "lower_mark_eV": -6.6, "upper_mark_eV": -0.5}, "Zn 3d": {"electrons_per_atom": 9.9, "centre_eV": -7.44, "lower_mark_eV": -7.8, "upper_mark_eV": -7.1}, "Ga 4s": {"electrons_per_atom": 1.3, "centre_eV": -6.8, "lower_mark_eV": -9.3, "upper_mark_eV": -3.2}, "Ga 4p": {"electrons_per_atom": 2.8, "centre_eV": -3.32, "lower_mark_eV": -7.5, "upper_mark_eV": -0.9}}, "states_at_the_fermi_level_per_eV_per_atom": 0.26, "mean_states_per_eV_per_atom_in_ranges_from_the_fermi_level": {"−1.5 to 0 eV": 0.48, "−0.3 to 0 eV": 0.26, "0 to 0.3 eV": 0.26, "0 to 1.5 eV": 0.22}, "shares_at_the_fermi_level_percent": {"Hf 5d": 66, "Ga 4p": 14, "Zn 3d": 2, "Ga 4s": 1, "the rest": 17}, "states_at_the_fermi_level_per_eV_per_atom_of_its_element": {"Hf 5d": 0.69, "Zn 3d": 0.01, "Ga 4s": 0.006, "Ga 4p": 0.15}}, "ground_state": {"method": "r²SCAN", "program": "our DFT code", "energy_above_hull_meV_per_atom": 0, "magnetic_order": "none"}, "notes_on_the_results": {"notes": ["Within 1.5 eV of the Fermi level the density of states, per eV and atom and averaged over about 0.1 eV, is highest (0.69) at −1.20 eV. It stays above half of that from −2.43 to −0.48 eV, which reaches beyond those 1.5 eV. Within 1.5 eV of the Fermi level it is lowest (0.17) at +1.25 eV."]}, "run_times": {"this_property": ["Our DFT code, r²SCAN single point with density of states (4 atoms, 9×9×9 k-mesh, 4,624-point k-mesh for the density of states): 25 s on 4 vCPUs (AMD EPYC)."]}}